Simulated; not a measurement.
{"formula": "K2Cd(CN)4", "space_group": "Fd-3m", "property": "the elastic constants, and the bulk, shear and Young's moduli", "method": {"name": "small strains, starting from the crystal as relaxed in revPBE+D3", "program": "our DFT code", "run_in": "revPBE+D3", "as_run": ["Our DFT code strained the relaxed crystal, in revPBE+D3."], "in_general": "The cell is strained slightly along each independent direction, its atoms are relaxed, and the elastic constants are read from the stresses, in the ground state's own method and magnetic order. The moduli are Hill's means for a dense polycrystal at 0 K. They say how a perfect crystal gives at first, and nothing of when it yields or breaks. Our DFT code, VASP or ABINIT gives the forces and stresses, and our own scripts fit the constants to them. Outside our DFT code they also relax the atoms, and they correct VASP's stress for its cutoff."}, "notes": ["Our DFT code strained the relaxed crystal, in revPBE+D3."], "values": {"bulk_modulus_in_GPa": 13, "shear_modulus_in_GPa": 3, "Young's_modulus_in_GPa": 7}, "structure": {"origin_choice": 2, "cell": {"a": 13.046}, "sites": [["K", "16c", 0, 0, 0], ["Cd", "8b", 0.375, 0.375, 0.375], ["C", "32e", 0.2768, 0.2768, 0.2768], ["N", "32e", 0.2249, 0.2249, 0.2249]], "relaxed_in": "revPBE+D3", "starting_structure": "a calculated one from the Materials Project"}, "notes_on_the_results": {"notes": ["Elastic constants in GPa (atoms relaxed under strains of about 1%): C₁₁ = 18.7, C₁₂ = 10.7, C₄₄ = 2.0.", "A polycrystal, by Hill's mean: bulk modulus 13.3 GPa, shear modulus 2.6 GPa, Young's modulus 7.4 GPa, Poisson's ratio 0.41."]}, "run_times": {"this_calculation": ["Our DFT code, revPBE+D3 relaxation in a fixed cell for the elastic constants, 2 runs (22 atoms, 4×4×4 k-mesh, 4 steps): 21 to 22 s each on 16 vCPUs (AMD EPYC).", "Our DFT code, revPBE+D3 relaxation in a fixed cell for the elastic constants (22 atoms, 4×4×4 k-mesh, 1 step): 39 s on 4 vCPUs (Intel Xeon).", "Together these used 14 vCPU-minutes."]}}